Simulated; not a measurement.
{"formula": "Nd2CuO4", "space_group": "I4/mmm", "property": "the optical frequencies, with the atoms that move in each", "method": {"name": "lattice dynamics at Γ, starting from the crystal as relaxed in revPBE", "program": "our DFT code", "run_in": "revPBE", "as_run": ["Our DFT code calculated the vibrations at Γ by perturbation theory in revPBE, for the relaxed crystal."], "in_general": "The harmonic frequencies at the zone centre of the primitive cell are calculated in the ground state's own method and magnetic order, for a metal or an insulator. They leave out the longitudinal shift, anharmonicity and the rest of the zone, so they can't show that a crystal is stable. Against 15 or more crystals' measurements, r²SCAN's and HSE06's highest frequency was typically 2 or 3% off, more if soft. Our DFT code gives the force constants, or VASP the forces on displaced atoms, from which our own scripts take them. The scripts impose the crystal's symmetry and the acoustic sum rule, and find the modes.", "caveats": ["Our PAW files hold the 4f electrons of Nd in the core, as those of a trivalent ion, so its 4f moments and levels are left out unless a method treats that shell by name."]}, "notes": ["Our DFT code calculated the vibrations at Γ by perturbation theory in revPBE, for the relaxed crystal."], "values": {"lowest_optical_vibration_at_Γ_in_cm⁻¹": 99, "highest_vibration_at_Γ_without_the_longitudinal_shift_in_cm⁻¹": 481}, "structure": {"cell": {"a": 4.005, "c": 12.469}, "sites": [["Nd", "4e", 0, 0, 0.3495], ["Cu", "2a", 0, 0, 0], ["O", "4c", 0, 0.5, 0], ["O", "4d", 0, 0.5, 0.25]], "relaxed_in": "revPBE", "starting_structure": "a measured one from the Crystallography Open Database"}, "notes_on_the_results": {"notes": ["Optical vibrations at Γ in cm⁻¹, each with the element that has the largest share of its kinetic energy: 99 (×2, 47% Cu), 113 (×2, 99% Nd), 116 (77% Cu), 215 (100% Nd), 223 (100% O), 225 (85% O), 242 (×2, 75% O), 325 (100% O), 331 (×2, 89% O), 449 (×2, 89% O), 477 (97% O), 481 (×2, 99% O).", "Each element's frequency in cm⁻¹, if one of its atoms moved in every primitive cell, all in step, with the other atoms held, as a root mean square over sites and directions: Nd 136, Cu 183 and O 357. The root mean square of all the frequencies at Γ, with the three acoustic ones as zero, is 288 cm⁻¹."]}, "run_times": {"this_calculation": ["Our DFT code, revPBE DFPT Γ-point phonons with their ground state (7 atoms, 864 k-points): 65 s on 16 vCPUs (Intel Xeon)."]}}